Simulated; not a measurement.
{"material": "amorphous SiO₂/largely crystalline HfO₂ with an oxide layer of 50% Be and 50% Zr", "family": "dipole layers between amorphous silica and largely crystalline hafnia", "design": {"dopant": "Zr", "codopant": "Be", "share": 50}, "added_cations_1e14_per_cm2": {"Be": 3.63, "Zr": 3.63}, "method": "Learned potentials made this structure. NEP89 quenched the two films, and PET-MAD relaxed them, and then, with every mass set to 25 u, melted the middle of the stack at 5000 K, held it at 3200 K for 4.5 ps, cooled it to 1400 K in 9 ps and then to 100 K, and relaxed it. r²SCAN at 500 eV (PAW, Γ point, dipole correction) then relaxed it for up to 12 steps, towards 0.12 eV/Å. Atoms tagged 0 stayed where the potentials put them, and those tagged 2 moved as one body. The undoped stacks' and crystalline oxides' values were calculated beforehand in the DFT code, with the same PAW files. A threshold shift is the vacuum step of a blank, which is the same stack with a layer of HfO₂, less this stack's.", "check_against_measurements": "This method missed its check: for six elements, differences between mean shifts were 0.32 V off, where 0.25 was allowed and predicting no change gives 0.44. That supports a large change's direction, and not its size. The other quantities are unchecked. No measured shift was compared for Be. No measured shift was compared for Zr.", "limits": "There is no silicon channel, gate metal or fixed charge, and the layer was put at the interface by hand. The potentials have no explicit long-range electrostatics. PET-MAD's energies favour large dipoles more than r²SCAN's do, so it probably exaggerates differences between layers. The slab's free faces can set its gap. The melt's height is fixed by an assumed volume for each oxide, which the added thickness mostly repeats.", "note": "This is one small glass. Its step scatters from glass to glass by 0.6 to 1.2 V, depending on the layer, so only the mean of many is a prediction. A state's shares are as the DFT code divides it among the atoms, and another division would give other shares.", "zero_of_the_shifts": "The blank only adds HfO₂ to HfO₂, which should shift nothing, yet its vacuum step lies 0.26 ± 0.05 V from that of the stack with no layer, for an unknown cause. So the zero of these shifts is unsure by about that much, and those from the blank were mostly more negative than the measured ones.", "threshold_shift_of_all_cells_V": {"mean": 0.034, "standard_error": 0.067, "cells": 128, "mean_from_the_stack_with_no_layer": 0.299}, "r2SCAN": {"vacuum_step_hafnia_less_silica_eV": -1.857, "slab_gap_eV": 4.315, "highest_filled_state_shares": {"O": 0.95, "Si": 0.0, "Hf": 0.01, "Zr": 0.03, "Be": 0.0}, "lowest_empty_state_shares": {"O": 0.37, "Si": 0.0, "Hf": 0.45, "Zr": 0.17, "Be": 0.0}, "threshold_shift_V": -0.142, "largest_force_left_eV_per_angstrom": 0.184, "dopants": {"Be": {"effective_coordination_number": 3.19, "oxygen_bond_angstrom": 1.576, "share_of_its_oxygens_on_Si": 0.82, "share_of_its_oxygens_on_Hf": 0.36}, "Zr": {"effective_coordination_number": 5.17, "oxygen_bond_angstrom": 2.096, "share_of_its_oxygens_on_Si": 0.33, "share_of_its_oxygens_on_Hf": 0.56}}, "Si_O_Si_bridges": 42, "oxygens_on_one_Si": 12, "O_O_bonds": 0}, "HSE06_on_that_structure": {"vacuum_step_hafnia_less_silica_eV": -1.961, "slab_gap_eV": 5.374}, "structure_from_the_learned_potentials": {"cell_angstrom": [10.5, 10.5, 28.0], "elements": "O O O O Si O O Si O O O Si O O Si O O Si O O O O O O O O O O Si O Si O Si O O Si O Si O O O O Si O Si O O Si O O Si Si Si O O Si O O O O O Si Si O Si Si O Si Si Si O O O O O O O O O O O Hf Hf O Hf Hf O O O O O O O O O O O O O Hf O Hf O Hf O O O Hf O O O O Hf O O O O O Hf O Hf O Hf Hf Hf Hf Hf Hf Hf Hf O O O Hf Hf O O Hf O O O Hf O Hf Zr Be Be Be O O O O O O O Be O Zr O O Zr O Zr O", "tags": "10111101010011110011001101001001100010001001010101010111000000010100100111211111222121211122212122222212121112221111221211211111212212222222111211111111111111111111", "positions_angstrom": [[0.886, 1.777, 9.776], [8.316, 8.392, 5.228], [6.458, 2.553, 12.408], [3.934, 1.596, 12.676], [3.128, 1.638, 14.079], [0.879, 4.435, 13.287], [6.318, 6.711, 5.049], [4.976, 2.42, 11.705], [1.421, 1.264, 5.303], [7.94, 9.905, 12.218], [6.534, 1.057, 5.728], [5.37, 5.598, 5.741], [4.83, 1.742, 10.191], [4.415, 5.317, 9.448], [7.952, 10.254, 10.627], [9.519, 3.343, 14.826], [9.181, 1.003, 5.369], [1.27, 0.757, 8.6], [0.676, 6.829, 12.606], [8.837, 1.059, 10.296], [0.269, 9.429, 5.504], [5.67, 9.144, 5.536], [7.863, 7.391, 11.908], [3.132, 7.515, 8.727], [2.613, 5.385, 7.344], [4.451, 3.95, 11.598], [7.86, 4.992, 7.905], [8.038, 2.604, 7.086], [5.018, 5.338, 10.969], [3.978, 0.631, 5.504], [2.709, 4.539, 5.96], [9.036, 6.084, 9.929], [2.67, 8.779, 9.655], [3.137, 3.019, 6.257], [5.168, 0.045, 7.801], [8.206, 8.943, 8.128], [1.449, 9.718, 9.121], [0.126, 0.5, 5.887], [1.202, 4.577, 5.368], [2.591, 0.856, 7.673], [1.469, 1.829, 13.792], [9.595, 8.329, 7.55], [6.825, 8.054, 5.811], [6.678, 5.226, 10.96], [2.78, 1.459, 6.172], [6.448, 10.375, 10.11], [8.992, 4.563, 5.566], [8.097, 5.955, 11.264], [10.44, 6.802, 5.575], [8.22, 8.337, 14.393], [10.389, 5.257, 6.048], [1.762, 7.985, 12.605], [3.793, 6.082, 8.185], [1.111, 9.157, 13.64], [9.462, 3.561, 9.578], [7.419, 8.534, 12.954], [3.939, 5.173, 5.072], [8.042, 10.459, 7.563], [7.034, 8.044, 7.44], [0.086, 0.824, 7.499], [4.993, 6.322, 7.142], [9.786, 8.22, 5.934], [7.77, 4.099, 6.556], [8.456, 9.001, 9.713], [9.235, 4.966, 8.775], [5.059, 0.288, 9.44], [6.305, 4.276, 5.897], [5.329, 0.082, 6.178], [9.933, 2.25, 10.415], [7.97, 1.132, 6.451], [10.423, 5.112, 7.683], [3.931, 9.755, 9.932], [7.538, 5.221, 14.89], [4.056, 1.74, 17.428], [5.766, 7.019, 22.896], [10.09, 6.737, 15.253], [1.782, 3.527, 18.503], [4.613, 3.511, 19.396], [4.422, 8.92, 17.332], [9.863, 0.032, 19.165], [8.529, 1.767, 21.134], [1.809, 8.764, 22.523], [4.395, 0.015, 21.424], [4.66, 0.011, 19.35], [9.642, 3.517, 21.423], [3.113, 3.547, 16.81], [5.807, 5.262, 20.94], [7.183, 5.724, 17.441], [9.363, 1.95, 17.281], [10.111, 8.82, 17.167], [8.208, 7.013, 22.949], [2.956, 0.015, 22.947], [3.28, 5.266, 21.135], [3.17, 0.19, 14.89], [0.515, 7.017, 22.895], [9.846, 3.54, 19.36], [5.766, 3.515, 22.898], [0.558, 8.763, 20.938], [2.956, 3.515, 22.951], [1.808, 5.265, 22.523], [8.207, 0.014, 22.947], [7.061, 8.764, 22.524], [1.267, 1.027, 17.002], [1.809, 1.763, 22.523], [1.877, 6.864, 18.372], [0.557, 5.266, 20.937], [2.092, 9.895, 18.746], [0.709, 8.507, 18.823], [5.052, 7.057, 19.146], [3.279, 1.766, 21.134], [8.531, 8.764, 21.134], [8.528, 5.266, 21.133], [5.744, 5.125, 18.776], [6.871, 3.323, 18.248], [4.262, 5.111, 17.43], [10.138, 2.536, 11.971], [8.207, 3.516, 22.95], [5.807, 1.757, 20.941], [3.446, 7.027, 16.844], [0.556, 1.756, 20.939], [0.564, 5.014, 15.217], [7.13, 2.738, 15.366], [7.059, 1.763, 22.525], [5.841, 8.952, 18.713], [3.054, 10.416, 17.124], [0.48, 5.236, 18.779], [0.425, 1.94, 18.754], [0.107, 1.736, 15.474], [4.394, 3.516, 21.427], [5.585, 1.798, 18.819], [2.956, 7.014, 22.948], [5.807, 8.763, 20.94], [2.24, 8.623, 16.015], [9.645, 0.016, 21.422], [7.059, 5.265, 22.525], [3.279, 8.765, 21.134], [0.516, 3.517, 22.893], [4.394, 7.017, 21.424], [5.767, 0.016, 22.896], [0.515, 0.015, 22.895], [9.95, 4.903, 17.081], [8.708, 10.338, 17.444], [9.925, 6.928, 19.348], [9.645, 7.016, 21.422], [10.236, 8.624, 15.087], [0.001, 5.477, 12.543], [4.62, 7.658, 12.873], [2.622, 9.182, 14.532], [7.343, 8.612, 17.283], [5.145, 6.98, 15.746], [9.407, 0.073, 15.462], [8.954, 5.071, 12.355], [7.002, 0.352, 18.404], [4.568, 6.6, 11.799], [3.192, 8.06, 13.467], [0.75, 2.957, 12.896], [2.12, 8.309, 11.091], [8.105, 3.896, 16.709], [1.274, 3.306, 16.019], [2.347, 5.604, 15.891], [7.037, 7.019, 15.8], [3.663, 2.83, 15.016], [7.699, 3.553, 13.686], [5.887, 8.385, 13.358]]}, "structure_after_r2SCAN": {"cell_angstrom": [10.5, 10.5, 28.0], "elements": "O O O O Si O O Si O O O Si O O Si O O Si O O O O O O O O O O Si O Si O Si O O Si O Si O O O O Si O Si O O Si O O Si Si Si O O Si O O O O O Si Si O Si Si O Si Si Si O O O O O O O O O O O Hf Hf O Hf Hf O O O O O O O O O O O O O Hf O Hf O Hf O O O Hf O O O O Hf O O O O O Hf O Hf O Hf Hf Hf Hf Hf Hf Hf Hf O O O Hf Hf O O Hf O O O Hf O Hf Zr Be Be Be O O O O O O O Be O Zr O O Zr O Zr O", "tags": "10111101010011110011001101001001100010001001010101010111000000010100100111211111222121211122212122222212121112221111221211211111212212222222111211111111111111111111", "positions_angstrom": [[0.823, 1.737, 9.809], [8.316, 8.392, 5.228], [6.607, 2.346, 12.098], [4.092, 1.363, 12.409], [3.25, 1.446, 13.78], [0.904, 4.397, 12.992], [6.318, 6.711, 5.049], [5.082, 2.308, 11.514], [1.421, 1.264, 5.303], [8.001, 9.854, 12.184], [6.534, 1.057, 5.728], [5.37, 5.598, 5.741], [4.862, 1.744, 9.975], [4.372, 5.274, 9.433], [7.905, 10.225, 10.606], [9.871, 2.967, 14.512], [9.181, 1.003, 5.369], [1.27, 0.757, 8.6], [0.555, 6.926, 12.778], [8.737, 1.042, 10.196], [0.269, 9.429, 5.504], [5.67, 9.144, 5.536], [7.694, 7.347, 11.754], [3.146, 7.527, 8.661], [2.613, 5.385, 7.344], [4.553, 3.834, 11.543], [7.86, 4.992, 7.905], [8.038, 2.604, 7.086], [5.075, 5.233, 10.905], [3.978, 0.631, 5.504], [2.709, 4.539, 5.96], [9.07, 6.115, 9.891], [2.637, 8.748, 9.593], [3.137, 3.019, 6.257], [5.168, 0.045, 7.801], [8.206, 8.943, 8.128], [1.423, 9.713, 9.11], [0.126, 0.5, 5.887], [1.202, 4.577, 5.368], [2.591, 0.856, 7.673], [1.611, 1.709, 13.432], [9.595, 8.329, 7.55], [6.825, 8.054, 5.811], [6.722, 5.111, 10.777], [2.78, 1.459, 6.172], [6.369, 10.27, 10.175], [8.992, 4.563, 5.566], [8.066, 5.921, 11.172], [10.44, 6.802, 5.575], [8.196, 8.07, 14.184], [10.389, 5.257, 6.048], [1.773, 7.965, 12.498], [3.793, 6.082, 8.185], [1.2, 9.17, 13.503], [9.44, 3.558, 9.574], [7.342, 8.495, 12.83], [3.939, 5.173, 5.072], [8.042, 10.459, 7.563], [7.034, 8.044, 7.44], [0.086, 0.824, 7.499], [4.993, 6.322, 7.142], [9.786, 8.22, 5.934], [7.77, 4.099, 6.556], [8.441, 8.985, 9.706], [9.235, 4.966, 8.775], [5.035, 0.227, 9.412], [6.305, 4.276, 5.897], [5.329, 0.082, 6.178], [9.836, 2.208, 10.362], [7.97, 1.132, 6.451], [10.423, 5.112, 7.683], [3.874, 9.731, 9.932], [7.742, 4.658, 14.703], [4.297, 1.334, 17.08], [5.968, 6.565, 22.546], [9.923, 6.323, 15.095], [1.99, 3.109, 18.242], [4.8, 3.072, 19.04], [4.673, 8.511, 16.989], [10.025, -0.402, 18.831], [8.73, 1.313, 20.784], [2.01, 8.31, 22.173], [4.596, -0.439, 21.073], [4.823, -0.432, 18.978], [9.844, 3.063, 21.073], [3.338, 3.097, 16.562], [6.008, 4.808, 20.59], [7.459, 5.253, 17.231], [9.609, 1.534, 16.958], [10.308, 8.407, 16.798], [8.409, 6.559, 22.599], [3.158, -0.439, 22.597], [3.481, 4.812, 20.785], [3.236, 0.033, 14.644], [0.717, 6.563, 22.545], [10.039, 3.098, 19.032], [5.968, 3.061, 22.548], [0.76, 8.309, 20.588], [3.158, 3.061, 22.601], [2.009, 4.811, 22.173], [8.409, -0.44, 22.597], [7.262, 8.31, 22.174], [1.535, 0.71, 16.732], [2.01, 1.309, 22.173], [2.096, 6.443, 18.028], [0.758, 4.812, 20.586], [2.219, 9.558, 18.504], [0.918, 8.059, 18.437], [5.234, 6.611, 18.793], [3.481, 1.312, 20.784], [8.732, 8.31, 20.784], [8.729, 4.812, 20.783], [5.932, 4.686, 18.424], [7.015, 2.848, 17.831], [4.442, 4.715, 17.066], [9.895, 2.459, 11.97], [8.409, 3.062, 22.6], [6.008, 1.303, 20.591], [3.727, 6.642, 16.481], [0.758, 1.302, 20.589], [0.725, 4.737, 15.011], [7.549, 2.149, 14.964], [7.261, 1.309, 22.175], [6.068, 8.508, 18.376], [3.274, 10.007, 16.924], [0.704, 4.795, 18.473], [0.634, 1.499, 18.445], [0.393, 1.336, 15.18], [4.595, 3.062, 21.077], [5.793, 1.352, 18.476], [3.158, 6.56, 22.598], [6.009, 8.309, 20.59], [2.47, 8.37, 15.807], [9.846, -0.438, 21.072], [7.261, 4.811, 22.175], [3.481, 8.311, 20.783], [0.718, 3.063, 22.542], [4.596, 6.563, 21.074], [5.968, -0.438, 22.546], [0.717, -0.439, 22.545], [10.156, 4.458, 16.818], [8.909, 9.916, 17.116], [10.143, 6.506, 19.005], [9.846, 6.562, 21.071], [10.25, 8.21, 14.686], [-0.042, 5.494, 12.483], [4.662, 7.63, 12.726], [2.692, 9.062, 14.368], [7.601, 8.142, 17.052], [5.497, 6.566, 15.448], [9.637, -0.311, 15.156], [8.956, 5.082, 12.255], [7.189, -0.096, 18.07], [4.687, 6.489, 11.761], [3.214, 7.949, 13.283], [0.643, 2.875, 12.823], [2.017, 8.104, 10.945], [8.342, 3.392, 16.378], [1.509, 3.006, 15.73], [2.489, 5.444, 15.486], [7.408, 6.503, 15.594], [3.86, 2.605, 14.709], [8.016, 3.111, 13.335], [5.802, 8.541, 13.139]]}, "run_times": ["melt and quench of 2 cells with the learned potential PET-MAD, 64 runs (164 atoms): 2,131 to 5,766 s each on 4 vCPUs (AMD EPYC, Intel Xeon).", "r²SCAN relaxation, 128 runs (164 atoms): 101 to 643 s each on 16 vCPUs (AMD EPYC, Intel Xeon).", "HSE06 single point, 4 runs (164 atoms): 531 to 794 s each on 16 vCPUs (AMD EPYC, Intel Xeon)."]}